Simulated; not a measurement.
{"formula": "Sc2CuGe2", "space_group": "C2/m", "property": "Bader charges", "method": {"name": "r²SCAN, with Bader's analysis of the density", "program": "our DFT code", "known_error": "In our tests on over 100 crystals, our DFT code's and VASP's mean charges of an element differed by 0.01 e in the median, and by about 0.3 e at most, in perchlorates, where our DFT code's match a calculation with all the electrons."}, "notes": ["Sites are numbered by element in the order of the structure's list, and are given only where an element's atoms differ by 0.05 e or more.", "A Bader charge is not an oxidation state: in a salt it's usually smaller, and in an alloy it also counts how the atoms share the space.", "Our own script averages the atoms' charges, and gives any maximum of the density on a bond between two like atoms of a non-metal or metalloid to those atoms.", "Electrons between the atoms, as in an electride, count as an atom's unless the density has a maximum there."], "caution": "The crystal's structure or ground state is in some doubt; see the notes after the results.", "structure": {"cell": {"a": 10.052, "b": 4.05, "c": 9.656, "beta": 117.77}, "sites": [["Sc", "4i", 0.0029, 0, 0.3258], ["Sc", "4i", 0.1841, 0, 0.1009], ["Cu", "4i", 0.2828, 0, 0.647], ["Ge", "4i", 0.3564, 0, 0.4273], ["Ge", "4i", 0.4714, 0, 0.1165]], "relaxed_in": "r²SCAN", "starting_structure": "a calculated one from the Alexandria database"}, "values": {"mean_charges_e": {"Sc": 1.5, "Cu": -0.47, "Ge": -1.26}, "charges_of_unlike_sites_e": {"Ge1": -0.94, "Ge2": -1.59}, "mean_basin_volumes_Å3": {"Sc": 11.9, "Cu": 15.7, "Ge": 23.7}}, "ground_state": {"method": "r²SCAN", "program": "our DFT code", "energy_above_hull_meV_per_atom": 49, "magnetic_order": "ferromagnetic", "kind_of_order_is_decided_in_this_method": false}, "notes_on_the_results": {"notes": ["The remaining notes are on the crystal's structure and ground state.", "The magnetic order is undecided, since a rougher run with opposed spins, which are slight within the atomic spheres, ended near or below parallel spins and wasn't followed up. DFT often gives a metal weak moments that the real one lacks, so this one's may not be real."]}, "run_times": {"this_property": ["Our DFT code, r²SCAN single point with Bader charges (10 atoms, 540 k-points, spin-polarised): 65 s on 16 vCPUs (AMD EPYC)."]}}